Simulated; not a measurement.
{"formula": "Cs2BiGaBr6", "space_group": "I4/m", "property": "spin–orbit splittings at the band edges", "method": {"name": "r²SCAN with spin–orbit coupling", "program": "dft", "known_error": "In our tests on 11 semiconductors with no atom heavier than tellurium, r²SCAN's split-off energies were typically 5% under the measured ones (in Carrier and Wei, arXiv:cond-mat/0403409), while its gaps are usually too narrow, and its spin splittings have had only one test against measurement (Sakano et al., arXiv:1205.3005)."}, "notes": ["The bands, and so the gap, were made self-consistent with spin–orbit coupling, with no atom moved.", "The crystal has an inversion, which with time reversal keeps every level twofold, so no band's spins are split.", "The remaining notes are on the crystal's structure and ground state.", "The ground state's two gaps alone don't show whether spin–orbit coupling has inverted the bands.", "Without spin–orbit coupling, the gap in r²SCAN+rVV10 of a compound of Pb, Bi or Po can be far wider than the real one, as it is in PbTe and Bi₂Te₃.", "With spin–orbit coupling a gap in r²SCAN+rVV10 is usually too narrow, unless the bands are inverted, so it needn't be nearer the real one than the gap without."], "caution": "Some of these results are doubtful; see the notes after them.", "structure": {"cell": {"a": 8.038, "c": 11.497}, "sites": [["Cs", "4d", 0, 0.5, 0.25], ["Bi", "2a", 0, 0, 0], ["Ga", "2b", 0, 0, 0.5], ["Br", "4e", 0, 0, 0.2485], ["Br", "8h", 0.2168, 0.2808, 0]], "relaxed_in": "r²SCAN+rVV10", "starting_structure": "a calculated one from the Open Quantum Materials Database"}, "values": {"r²SCAN_gap_without_the_coupling_eV": 0.83, "r²SCAN_gap_with_the_coupling_eV": 0.12, "valence_top_at": "Γ", "conduction_bottom_at": "Γ", "valence_spin_splitting_meV": 0, "valence_spin_splitting_coefficient_α_eV_Å": 0, "conduction_spin_splitting_meV": 0, "conduction_spin_splitting_coefficient_α_eV_Å": 0}, "ground_state": {"method": "r²SCAN+rVV10", "program": "dft", "energy_above_hull_meV_per_atom": 81, "magnetic_order": "none"}, "notes_on_the_results": {"notes": ["In so narrow a gap the coupling may have inverted the bands, which this calculation doesn't check.", "Without the coupling, the conduction edge at Γ has three levels within 96 meV. With it, the second pair of levels there lies 1.26 eV higher than the first, and the third 1.32 eV higher. The closest fit to one threefold level has a split-off energy of 1.29 eV. That doesn't count as a value, since the coupling may have carried them past the other edge.", "Without the coupling, the valence edge isn't a threefold level that lies clear of the other bands, so it gets no split-off energy."]}, "run_times": {"this_property": ["r²SCAN single point, 2 runs (10 atoms): 8 s (3×3×3 k-mesh) and 23 s (5×5×5 k-mesh) on 4 vCPUs (Intel Xeon).", "r²SCAN single point with band energies (10 atoms, 4×4×4 k-mesh, bands at 62 k-points): 11 s on 16 vCPUs (Intel Xeon).", "r²SCAN single point with band energies (10 atoms, 4×4×4 k-mesh, bands at 13 k-points): 14 s on 4 vCPUs (Intel Xeon).", "r²SCAN+SOC single point with band energies (10 atoms, 4×4×4 k-mesh, with a search for the band edges over many further k-points): 17 s on 16 vCPUs (Intel Xeon).", "Together these used 10 vCPU-minutes."]}}